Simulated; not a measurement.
{"reaction": "InCl3 → InCl2 + Cl", "what": "Loss of Cl from indium trichloride as a radical, in the gas", "about": "Each species is calculated as one uncharged molecule in vacuum, in its lowest form found, whatever its form in a real solid, liquid or vapour. Molecules are chosen to fill series, and some have never been made.", "series": ["Loss of Cl from MCl3 as a radical, in the gas", "Loss of X from InCl2X as a radical, in the gas", "Loss of X from InX3 as a radical, in the gas", "Loss of Cl from InCl2Z as a radical, in the gas", "Loss of Cl from InClZ2 as a radical, in the gas", "Loss of Cl from InClₙMe₃₋ₙ as a radical, in the gas", "Loss of Cl from InClₙ(OH)₃₋ₙ as a radical, in the gas", "Loss of Cl from InClₙF₃₋ₙ as a radical, in the gas", "Loss of Cl from InClₙ(NH2)₃₋ₙ as a radical, in the gas", "Loss of Cl from InClₙ(NMe2)₃₋ₙ as a radical, in the gas", "Loss of Cl from InClₙ(OiPr)₃₋ₙ as a radical, in the gas", "Loss of Cl from InClₙH₃₋ₙ as a radical, in the gas", "Loss of Cl from InClₙ as a radical, in the gas"], "method": {"program": "The DFT code, in Gaussian basis sets, with all electrons and scalar relativity (X2C).", "structures": "Shapes, conformers and spins were searched with the learned potential OrbMol-v2. The lowest few of each spin were then relaxed in PBE0-D3(BJ), which also gave the harmonic vibrations. That used x2c-TZVPPall on C and H, and the energies' basis on other atoms.", "energies": "Single points on those structures, each with a search for lower electronic states, in x2c-TZVPPall (quadruple zeta from K on) with added diffuse functions, and with no counterpoise correction. Open shells are unrestricted, and so is a singlet where that lowers it. Each species has the spin that is lowest in ωB97M-V, which is the main method. ωB97M(2) is a double hybrid.", "CCSD(T)": "On restricted Hartree–Fock orbitals, in x2c-TZVPPall, plus MP2's change on going to x2c-QZVPPall with added diffuse functions. Hf to Hg instead have cc-pwCVTZ-PP and cc-pwCVQZ-PP, with core potentials. The valence is correlated, with any shells just under it, and the rest is frozen. It isn't extrapolated to a complete basis.", "thermal_terms": "An ideal gas at 1 bar, of rigid rotors with PBE0-D3(BJ)'s unscaled harmonic vibrations. The entropy of modes under about 100 cm⁻¹ is damped by Grimme's formula. Only one conformer counts, so entropies and free energies of floppy molecules are rough. All the methods share these terms, and the spin–orbit shift.", "charges_and_bond_orders": "Intrinsic charges and spin populations come from the DFT code's own form of intrinsic atomic orbitals, and bond orders are Wiberg–Mayer indices in similar orbitals.", "spin_orbit_coupling": "Its shift is that of self-consistent two-component PBE0, in a triple-zeta basis with spin–orbit core potentials on heavy atoms. A light degenerate radical has its first-order lowering instead, and a free F, Cl or Br atom has its hydride's shift plus that lowering (an atom's from the DFT code's built-in PBE atom)."}, "check_against_measurements": "This reaction counts as unchecked, as the check had too few cases like it. On 36 measured main-group bond enthalpies (nearly all to H, halogens or alkyls, and none of them to Ga or In), ωB97M-V is off by a mean of 10 kJ/mol (3.1%), and passes the marks that were set beforehand.", "check_of_the_search": "Of 139 random reactions that were searched again, with 2.5 times the effort and other random starts, 0 of 263 species and 2 of 32 saddles came out over 4 kJ/mol lower. The largest fall in a barrier was 41 kJ/mol (13%). The reaction enthalpies moved by a mean of 0.1 kJ/mol (0.04%). That leaves out 1 whose repeat hadn't ended.", "products_less_reactants": {"enthalpy_at_298_K_kJ_per_mol": {"ωB97M-V": 361.9, "PBE0-D3(BJ)": 352.0, "r²SCAN-D4": 352.8, "ωB97M(2)": 360.0, "CCSD(T)": 353.5}, "agreement": "The 5 values agree on its sign. They span 10 kJ/mol, or 3% of ωB97M-V's.", "its_parts_kJ_per_mol": {"ωB97M-V electronic energy": 367.7, "spin–orbit shift": -3.6, "PBE0-D3(BJ) zero-point energy": -4.0, "heating to 298 K": 1.8}, "PBE0-D3(BJ)_entropy_at_298_K_J_per_mol_K": 141, "ωB97M-V_Gibbs_energy_at_1_bar_kJ_per_mol": {"298 K": 320, "500 K": 291, "700 K": 261}, "D3(BJ)_dispersion's_part_of_PBE0's_value_kJ_per_mol": 4.4}, "the_broken_bond_in_PBE0-D3(BJ)": {"ligand": "Cl", "distances_Å": {"In–Cl": 2.295}, "bond_order": 0.93, "relaxed_force_constant_N_per_m": 232, "ligand's_intrinsic_charge_e": -0.34, "ligand's_Bader_charge_e": -0.54, "electronic_energy_to_part_the_unrelaxed_fragments_kJ_per_mol": 360, "their_relaxation_afterwards_kJ_per_mol": {"the rest": -4, "the ligand": 0}}, "ceilings_on_the_rate": {"method": "A rough ceiling, as no path was searched: the equilibrium constant, times the rate at which the two products would rejoin if every collision of hard spheres 5 Å across did so, and at most kT/h. A barrier to rejoining, a change of spin or the need to line up makes the real rate lower, perhaps by powers of ten. It's the forward rate alone, in the high-pressure limit, so a small molecule at a reactor's pressure can be far slower, and a surface far faster. The rates aren't checked against measurements, and an error of 10 kJ/mol changes one 8-fold at 300 °C. The methods share their entropies, whose error can be tenfold too, and isn't in the spread.", "200 °C": {"log10_of_the_rate_per_s": {"ωB97M-V": -22.7, "PBE0-D3(BJ)": -21.6, "r²SCAN-D4": -21.7, "ωB97M(2)": -22.5, "CCSD(T)": -21.7}, "spread_across_methods_in_powers_of_ten": 1.1, "in_ωB97M-V": {"set_by": "the products' parting", "ΔH_kJ_per_mol": 362, "log10_of_the_prefactor_of_exp(−ΔH/RT)_per_s": 17.3}}, "300 °C": {"log10_of_the_rate_per_s": {"ωB97M-V": -15.7, "PBE0-D3(BJ)": -14.8, "r²SCAN-D4": -14.9, "ωB97M(2)": -15.5, "CCSD(T)": -14.9}, "spread_across_methods_in_powers_of_ten": 0.9, "in_ωB97M-V": {"set_by": "the products' parting", "ΔH_kJ_per_mol": 362, "log10_of_the_prefactor_of_exp(−ΔH/RT)_per_s": 17.3}}, "400 °C": {"log10_of_the_rate_per_s": {"ωB97M-V": -10.8, "PBE0-D3(BJ)": -10.0, "r²SCAN-D4": -10.1, "ωB97M(2)": -10.7, "CCSD(T)": -10.1}, "spread_across_methods_in_powers_of_ten": 0.8, "in_ωB97M-V": {"set_by": "the products' parting", "ΔH_kJ_per_mol": 362, "log10_of_the_prefactor_of_exp(−ΔH/RT)_per_s": 17.3}}}, "species": [{"species": "InCl3", "name": "indium trichloride", "formula": "Cl3In", "spin": "singlet", "starts_relaxed": {"by the learned potential": 16, "by DFT, until clearly higher": 3}, "in_PBE0-D3(BJ)": {"bonds_to_the_centre": [{"ligand": "Cl", "count": 3, "distances_Å": {"In–Cl": 2.294}, "bond_order": 0.93, "relaxed_force_constant_N_per_m": 232, "ligand's_intrinsic_charge_e": -0.34}], "angles_degrees": {"Cl–In–Cl": [120]}, "centre's_charge_e": {"intrinsic": 1.03, "Bader": 1.63}, "dipole_moment_D": 0.0, "highest_filled_level_eV": -9.47, "orbital_gap_eV": 6.54, "zero_point_energy_kJ_per_mol": 8.5, "entropy_at_298_K_J_per_mol_K": 336, "strongest_harmonic_infrared_bands_[cm⁻¹,km/mol]": [[100, 13], [396, 140]], "atoms_Å": "In 0.000 0.000 0.000; Cl 0.502 -2.234 0.143; Cl -2.055 0.668 -0.773; Cl 1.552 1.567 0.632"}}, {"species": "InCl2", "name": "indium dichloride", "formula": "Cl2In", "spin": "doublet", "⟨S²⟩_in_ωB97M-V": 0.755, "starts_relaxed": {"by the learned potential": 8, "by DFT, until clearly higher": 3}, "in_PBE0-D3(BJ)": {"bonds_to_the_centre": [{"ligand": "Cl", "count": 2, "distances_Å": {"In–Cl": 2.352}, "bond_order": 0.95, "relaxed_force_constant_N_per_m": 178, "ligand's_intrinsic_charge_e": -0.36}], "angles_degrees": {"Cl–In–Cl": [119]}, "centre's_charge_e": {"intrinsic": 0.72, "Bader": 1.12}, "centre's_intrinsic_spin_population": 0.67, "dipole_moment_D": 2.57, "highest_filled_level_eV": -7.11, "orbital_gap_eV": 2.65, "zero_point_energy_kJ_per_mol": 4.5, "entropy_at_298_K_J_per_mol_K": 312, "strongest_harmonic_infrared_bands_[cm⁻¹,km/mol]": [[320, 19], [349, 82]], "atoms_Å": "In 0.000 0.000 0.000; Cl -2.211 -0.617 0.513; Cl 1.285 -1.389 -1.397"}}, {"species": "Cl", "name": "chlorine atom", "formula": "Cl", "smiles": "[Cl]", "spin": "doublet", "⟨S²⟩_in_ωB97M-V": 0.752}], "run_times": ["search over shapes, conformers and spins, with the learned potential OrbMol-v2, 2 runs (3 to 4 atoms): 11 to 12 s each on 4 vCPUs (AMD EPYC).", "PBE0-D3(BJ) relaxations and vibrations, in the DFT code, 3 runs (1 to 4 atoms): 5 to 102 s each on 4 vCPUs (AMD EPYC, Intel Xeon).", "single points in four functionals, with PBE0's charges and bond orders, in the DFT code, 3 runs (1 to 4 atoms): 7 to 43 s each on 4 vCPUs (AMD EPYC, Intel Xeon).", "PBE0 single points without and with spin–orbit coupling, in the DFT code, 3 runs (2 to 4 atoms): 3 to 23 s each on 4 vCPUs (AMD EPYC).", "CCSD(T) in a triple-zeta basis, and MP2 in a quadruple-zeta one, in the DFT code, 2 runs (3 to 4 atoms): 11 to 14 s each on 8 vCPUs (AMD EPYC).", "CCSD(T) in a triple-zeta basis, and MP2 in a quadruple-zeta one, in the DFT code (1 atoms): 4 s on 4 vCPUs (AMD EPYC).", "PBE0-D3(BJ) single points of the two unrelaxed fragments, in the DFT code (3 atoms): 8 s on 4 vCPUs (AMD EPYC)."]}